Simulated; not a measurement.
{"formula": "La2MgCu4Ga3", "space_group": "P-4m2", "property": "plasma frequency and Fermi velocity", "method": {"name": "r²SCAN", "program": "The DFT code and BoltzTraP2 26.3.1", "known_error": "In our tests on 28 metals, its plasma frequencies missed the measured ones by 13% in the median and were mostly too high, most of all in the magnets Fe and FeSn, at 1.7 and 2.6 times the measured."}, "notes": ["BoltzTraP2 interpolated the bands from 660 irreducible k-points. The sums over the Fermi surface are at 300 K, without spin–orbit coupling. The plasma frequency is Drude's, unscreened. All electrons are taken to have one mean free path λ, which isn't calculated. Correlations that make electrons heavier are left out."], "structure": {"cell": {"a": 4.352, "c": 9.972}, "sites": [["La", "2g", 0, 0.5, 0.2661], ["Mg", "1a", 0, 0, 0], ["Cu", "1c", 0.5, 0.5, 0.5], ["Cu", "1d", 0, 0, 0.5], ["Cu", "2g", 0, 0.5, 0.8647], ["Ga", "1b", 0.5, 0.5, 0], ["Ga", "2g", 0, 0.5, 0.6229]], "relaxed_in": "r²SCAN", "starting_structure": "a calculated one from the Alexandria database"}, "values": {"plasma_frequency_eV": 3.93, "rms_fermi_velocity_1e5_m_per_s": 4.05, "resistivity_times_mean_free_path_1e-16_ohm_m2": 14.8, "lowest_plasma_frequency_eV": 3.19, "highest_plasma_frequency_eV": 4.25, "resistivity_times_mean_free_path_along_best_axis_1e-16_ohm_m2": 12.5, "resistivity_times_mean_free_path_along_worst_axis_1e-16_ohm_m2": 23.2}, "ground_state": {"method": "r²SCAN", "program": "dft", "energy_above_hull_meV_per_atom": 58, "magnetic_order": "none"}, "notes_on_the_results": {"notes": ["The plasma frequency is 4.25 eV in the ab plane and 3.19 along c, with a root mean square of 3.93.", "The resistivity times λ is 12.5 × 10⁻¹⁶ Ω m² in the ab plane and 23.2 along c, with a harmonic mean of 14.8."]}, "run_times": {"this_property": ["r²SCAN single point with band energies (10 atoms, 256 k-points, bands at 50 k-points): 68 s on 4 vCPUs (AMD EPYC).", "r²SCAN single point with band energies, 6 runs (10 atoms, 256 k-points): from 13 s (bands at 126 k-points) to 81 s (bands at 660 k-points) on 16 vCPUs, summing to 3.9 min.", "BoltzTraP2, band interpolation and Boltzmann transport, 4 runs (10 atoms, 8 bands): from 5 s (50 irreducible k-points) to 7 s (660 irreducible k-points) on 4 vCPUs (AMD EPYC), summing to 23 s.", "Together these used 68 vCPU-minutes."]}}